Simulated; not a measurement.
{"formula": "Ca2Cu3ZnGa4", "space_group": "P-4m2", "property": "optical response and colour of a metal", "method": {"name": "r²SCAN", "program": "dft", "known_error": "In our tests on 21 metals, its reflectance near 633 nm missed the measured one by 4 percentage points in the median, but by 19 to 28 in copper, TiN and AuAl₂, and in an earlier test by 38 in VN."}, "notes": ["The spectrum is that of independent particles, without local fields or spin–orbit coupling. The free electrons' damping isn't calculated, but taken as 0.1 eV. The transitions between bands are smeared by 0.1 eV, and their lifetimes, which would smooth peaks and dips, are left out.", "A reflectance is a flat surface's at normal incidence, and the colour is that of its mirror reflection in daylight. They and ε are means over polarisations. The film is free-standing and has that mean ε, and the sunlight is AM1.5G. The sphere is far smaller than the wavelength, and a value for a range is a mean over photon energy.", "r²SCAN puts the filled d bands of Cu too high, so any transitions from them begin too low, in a true metal by some tenths of an eV.", "The lowest plasmon is taken as the first energy at which ε₁ rises through zero with an ε₂ under 2, or under 5 if that zero is sharp. The strongest peak of energy loss can lie far higher. Over 8 eV ε₁ often grazes zero, so the plasmon can be many eV wide, and another zero could have counted. Its energy hasn't been tested against measurement."], "structure": {"cell": {"a": 4.123, "c": 10.404}, "sites": [["Ca", "2g", 0, 0.5, 0.2509], ["Cu", "1a", 0, 0, 0], ["Cu", "2g", 0, 0.5, 0.6312], ["Zn", "1b", 0.5, 0.5, 0], ["Ga", "1c", 0.5, 0.5, 0.5], ["Ga", "1d", 0, 0, 0.5], ["Ga", "2g", 0, 0.5, 0.8638]], "relaxed_in": "r²SCAN", "starting_structure": "a calculated one from the Alexandria database"}, "values": {"unscreened_plasma_energy_of_free_electrons_eV": 6.37, "least_unscreened_plasma_energy_over_polarisations_eV": 5.79, "polarisation_of_plasmon_and_onset": "across c", "lowest_plasmon_eV": 13.06, "interband_onset_eV": null, "reflectance_percent": {"450 nm": 62, "550 nm": 72, "633 nm": 71, "650 nm": 70}, "permittivity_at_633_nm": {"ε1": -14, "ε2": 17}, "interband_ε2": {"0.5 eV": 53, "0.75 eV": 39, "1 eV": 25, "1.25 eV": 18, "1.5 eV": 17, "2 eV": 15, "3 eV": 4.8, "5 eV": 6.0}, "plasmonic_quality_−ε1/ε2_at_633_nm": 0.83, "colour_CIELAB": {"L*": 88, "a*": -4, "b*": 8, "C*": 9}, "sunlight_absorbed_by_an_opaque_piece_percent": 27, "daylight_through_a_10_nm_film_percent": 31, "width_of_hyperbolic_range_eV": 0.0, "absorption_of_a_small_sphere_in_water_um2_per_um3": {"400 to 700 nm": 28, "700 to 1350 nm": 4.1}, "mean_interband_ε2_from_800_to_2500_nm": 28}, "ground_state": {"method": "r²SCAN", "program": "dft", "energy_above_hull_meV_per_atom": 33, "magnetic_order": "none"}, "notes_on_the_results": {"notes": ["The free electrons' plasma energy is 6.37 eV (6.6 across c and 5.8 along c). The plasmon is given for light polarised across c, where the crystal conducts best. That polarisation's ε₁ first rises through zero at 3.52 eV, but with an ε₂ of 6.7 that is too damped to count as a plasmon. The lowest zero that is sharp, or has little loss, is the plasmon at 13.06 eV. By axis, the lowest plasmons are: none under 8 eV (a zero at 3.52 eV is too damped) across c and 3.06 eV along c.", "Up to 8 eV, the mean ε₂ of the transitions between bands has a local peak of 9.8 at 4.2 eV. For light polarised across c, the ε₂ of the transitions between bands is already over 1 at 0.3 eV, the lowest energy that is looked at, so no onset is given. A clear window, in which it stays under 1 just above the plasmon, is looked for only where the plasmon lies under 5 eV.", "Between 0.5 and 5 eV, a small sphere of it in water absorbs with its most prominent peak at 2.95 eV, where its cross-section for each volume is 59 μm² per μm³ and ε is −2.0 + 3.4i for the polarisation that absorbs most. By 5 eV that cross-section has risen further, to 88. The sphere's plasmon needs ε₁ near −3.5 and a small ε₂.", "From 3.07 eV to 3.52 eV, ε₁ is negative for one polarisation and positive for another, and that is the widest of several such stretches. But to count as hyperbolic it has to be larger in size than ε₂ in both, and no such range is 0.05 eV wide. Within that stretch it comes nearest at 3.24 eV, where ε is −2.2 + 5.6i across c and 1.9 + 5.7i along c."]}, "run_times": {"this_property": ["r²SCAN single point with independent-particle optics (10 atoms, 384 k-points, 192-point k-mesh for the optics, 137 bands, k·p interpolation between the k-points): 93 s on 4 vCPUs (AMD EPYC)."]}}